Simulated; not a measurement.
{"series": "O replaced by 2 F, on fluorinated rutile GeO₂(110), with 5.6 terminal F and 5.6 bridging F per nm²", "what_changes": "the coverage", "about": "These values are gathered from the members' own records, and the series may have further members that aren't given here. A pair of members is compared in the methods that have both. The methods disagree on it if two put it in opposite orders, each by more than any stated margin, and it's otherwise too close to tell if one is within that margin. Signs are counted likewise. A percentage is null where the mean size is within the margin. Agreement between methods doesn't show that they're right.", "quantities": [{"quantity": "the mean energy of O(surface) + 2 HF(g) → 2 F(surface) + H₂O(g), in eV", "methods_and_checks": ["r²SCAN+rVV10, on the lowest structures that a search on learned potentials and DFT's relaxations found. A mean or a change counts from the starting surface. RPBE, rev-vdW-DF2 and HSE06 are single points on the r²SCAN+rVV10 structures and lattice, and of those only rev-vdW-DF2 has dispersion. The cell keeps the untreated lattice, so a modified layer can be strained. Energies have no zero-point, thermal or spin–orbit terms, and none is a barrier. These values haven't been checked against measurements."], "members": [{"member": "0.9 per nm², or 1/6 for each (1×1) cell of the unreconstructed face", "note": "Back bonds broken in the cell, besides those of the atoms that were exchanged: 3 (1 of them to the starting surface's bridging OH, NHₓ or F). Added atoms that lie beneath a neighbour: 0. Atoms other than H, N, O, S and halogens that lie over 1.2 Å from the starting places that they best match: 1 Ge (up to 2.1 Å; 1 lifted by over 1.5 Å, and at most 1.7). New bonds among the surface's own atoms: 1 Ge–F.", "r²SCAN+rVV10": 0.04, "RPBE": -0.03, "rev-vdW-DF2": 0.09, "HSE06": 0.17}, {"member": "1.9 per nm², or 1/3 for each (1×1) cell of the unreconstructed face", "note": "Back bonds broken in the cell, besides those of the atoms that were exchanged: 8 (4 of them to the starting surface's bridging OH, NHₓ or F). Added atoms that lie beneath a neighbour: 2. Atoms other than H, N, O, S and halogens that lie over 1.2 Å from the starting places that they best match: 1 Ge (up to 5.7 Å; 1 lifted by over 1.5 Å, and at most 2.6). New bonds among the surface's own atoms: 3 Ge–O and 1 Ge–F.", "r²SCAN+rVV10": -0.45, "RPBE": -0.45, "rev-vdW-DF2": -0.34, "HSE06": -0.38}, {"member": "2.8 per nm², or 1/2 for each (1×1) cell of the unreconstructed face", "note": "Back bonds broken in the cell, besides those of the atoms that were exchanged: 6 (4 of them to the starting surface's bridging OH, NHₓ or F). Added atoms that lie beneath a neighbour: 2. Atoms other than H, N, O, S and halogens that lie over 1.2 Å from the starting places that they best match: 1 Ge (up to 6.8 Å; 1 lifted by over 1.5 Å, and at most 3.1). New bonds among the surface's own atoms: 2 Ge–O and 1 Ge–F.", "r²SCAN+rVV10": -0.54, "rev-vdW-DF2": -0.42, "HSE06": -0.44}, {"member": "3.7 per nm², or 2/3 for each (1×1) cell of the unreconstructed face", "note": "Back bonds broken in the cell, besides those of the atoms that were exchanged: 8 (4 of them to the starting surface's bridging OH, NHₓ or F). Added atoms that lie beneath a neighbour: 1. Atoms other than H, N, O, S and halogens that lie over 1.2 Å from the starting places that they best match: 2 Ge (up to 5.2 Å; 2 lifted by over 1.5 Å, and at most 3.0). New bonds among the surface's own atoms: 3 Ge–O and 1 Ge–F.", "RPBE": -0.3, "rev-vdW-DF2": -0.23, "HSE06": -0.25}, {"member": "5.6 per nm², or 1 for each (1×1) cell of the unreconstructed face", "note": "Back bonds broken in the cell, besides those of the atoms that were exchanged: 7 (5 of them to the starting surface's bridging OH, NHₓ or F). Added atoms that lie beneath a neighbour: 2. Atoms other than H, N, O, S and halogens that lie over 1.2 Å from the starting places that they best match: 2 Ge (up to 5.3 Å; 2 lifted by over 1.5 Å, and at most 3.1). New bonds among the surface's own atoms: 2 Ge–F and 1 Ge–O.", "r²SCAN+rVV10": -0.44, "RPBE": -0.39, "rev-vdW-DF2": -0.33, "HSE06": -0.33}]}, {"quantity": "the rise of the vacuum level over the slab's inside, in eV", "methods_and_checks": ["r²SCAN+rVV10, on the lowest structures that a search on learned potentials and DFT's relaxations found. A mean or a change counts from the starting surface. RPBE, rev-vdW-DF2 and HSE06 are single points on the r²SCAN+rVV10 structures and lattice, and of those only rev-vdW-DF2 has dispersion. The cell keeps the untreated lattice, so a modified layer can be strained. Energies have no zero-point, thermal or spin–orbit terms, and none is a barrier. These values haven't been checked against measurements. A rebuilt layer's shift of levels depends on the structure that its search ended in, which all the methods share. In 76 such layers a second search moved it by a mean 22% (0.24 eV) in r²SCAN+rVV10, and by up to 2 eV, with a change of sign. It moved 78 plain overlayers' shifts by a mean 4%, and seven of those by 0.05 to 0.5 eV."], "members": [{"member": "0.9 per nm², or 1/6 for each (1×1) cell of the unreconstructed face", "r²SCAN+rVV10": -0.24, "RPBE": -0.24, "rev-vdW-DF2": -0.24, "HSE06": -0.25}, {"member": "1.9 per nm², or 1/3 for each (1×1) cell of the unreconstructed face", "r²SCAN+rVV10": 0.08, "RPBE": 0.06, "rev-vdW-DF2": 0.05, "HSE06": 0.09}, {"member": "2.8 per nm², or 1/2 for each (1×1) cell of the unreconstructed face", "r²SCAN+rVV10": 0.04, "RPBE": 0.02, "rev-vdW-DF2": 0.01, "HSE06": 0.05}, {"member": "3.7 per nm², or 2/3 for each (1×1) cell of the unreconstructed face", "RPBE": -0.46}, {"member": "5.6 per nm², or 1 for each (1×1) cell of the unreconstructed face", "r²SCAN+rVV10": 0.34, "RPBE": 0.31, "rev-vdW-DF2": 0.28, "HSE06": 0.37}]}, {"quantity": "the energy to take off GeF₄(g), in eV", "methods_and_checks": ["r²SCAN+rVV10. Each value is one local removal from the lowest structure that a search found, with ligands from within 5 Å. What stays behind was only relaxed, so a value is an upper bound, and can jump by several eV between members with the atom that was within reach and how well its hole heals. All the methods share those structures, so their agreement doesn't make such a jump a trend in etching. None has been checked against a measurement. RPBE, rev-vdW-DF2 and HSE06 are single points on the r²SCAN+rVV10 structures and lattice, and of those only rev-vdW-DF2 has dispersion. The cell keeps the untreated lattice, so a modified layer can be strained. Energies have no zero-point, thermal or spin–orbit terms, and none is a barrier."], "members": [{"member": "0.9 per nm², or 1/6 for each (1×1) cell of the unreconstructed face", "note": "Bonds cut: 5 Ge–O and 4 Ge–F. It had 1 of its 4 ligands, and took 3 from other atoms.", "r²SCAN+rVV10": 3.77, "RPBE": 1.17, "rev-vdW-DF2": 2.9, "HSE06": 2.66}, {"member": "1.9 per nm², or 1/3 for each (1×1) cell of the unreconstructed face", "note": "Bonds cut: 4 Ge–O and 3 Ge–F. It had 2 of its 4 ligands, and took 2 from other atoms.", "r²SCAN+rVV10": 3.83, "RPBE": 0.63, "rev-vdW-DF2": 2.79, "HSE06": 2.47}, {"member": "2.8 per nm², or 1/2 for each (1×1) cell of the unreconstructed face", "note": "Bonds cut: 1 Ge–O and 1 Ge–F. It had 3 of its 4 ligands, and took 1 from other atoms.", "r²SCAN+rVV10": 1.51, "RPBE": 0.07, "rev-vdW-DF2": 1.08, "HSE06": 0.79}, {"member": "3.7 per nm², or 2/3 for each (1×1) cell of the unreconstructed face", "note": "Bonds cut: 1 Ge–O and 1 Ge–F. It had 3 of its 4 ligands, and took 1 from other atoms.", "RPBE": 0.33, "rev-vdW-DF2": 1.35, "HSE06": 1.07}, {"member": "5.6 per nm², or 1 for each (1×1) cell of the unreconstructed face", "note": "Bonds cut: 1 Ge–F and 1 Ge–O. It had 3 of its 4 ligands, and took 1 from other atoms. With the rest in its lowest known form it would be 1.27 eV in r²SCAN+rVV10.", "r²SCAN+rVV10": 1.72, "RPBE": 0.28, "rev-vdW-DF2": 1.3, "HSE06": 0.97}]}]}